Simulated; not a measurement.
{"subject": "a clean grain boundary", "material": "W (bcc)", "boundary": "Σ37 (610)[001] symmetric tilt boundary", "method": "Plane-wave PAW DFT in our DFT code, at 0 K, without vibrations or spin–orbit coupling. The cell is a periodic bicrystal of 120 atoms, with two equivalent boundaries about 16 Å apart. r²SCAN relaxed its atoms (to 0.01 eV/Å, from a shaken start in place of the program's test for saddles) and its third vector, with the other two held at r²SCAN's bulk lattice. The boundary's energy is the bicrystal's excess over the perfect crystal, on the same k-points in the plane. The work of separation is the energy to part one boundary into two faces in the same repeat, so it has no plastic work and no larger reconstruction. The faces are as the cut leaves them, and may keep part of the boundary. r²SCAN relaxed the faces on a coarser mesh, and their energy is on the bicrystal's. The values in PBEsol and RPBE are single points on r²SCAN's structures, scaled evenly to each method's own bulk volume. The bicrystal's mesh has 56 k-points, a Gaussian smearing of 0.15 eV is extrapolated to none, and the smooth cutoff's middle is 450 eV in r²SCAN, 450 eV in PBEsol and 450 eV in RPBE. The search for lower electronic states was on for these energies.", "search": "Potentials only proposed the structures. 1,474 trials, many with annealing, varied the grains' slide and the boundary's number of atoms, in repeats of up to 2 coincidence cells. Most ran on the learned potential NEP89, and the learned potential PET-MAD ranked the best. The first two searches, which were independent, ended on the same energy. r²SCAN relaxed 4 candidates, and this is the lowest that ended soundly, or the simplest within 0.003 J/m² plus 0.7% of it. The cut is the weakest that the potential found among 82 flat and wavy ones, with the two weakest compared in r²SCAN.", "lab_check": "This sort missed its lab check, of clean boundaries in metals. The median of three of our higher-energy boundaries stood for a polycrystal. The energies were measured hot, and ours are at 0 K. Works of separation are unchecked.", "our_tests": "These are of samples from all our crystals. Of 62 boundaries searched again, about three times as long and from other seeds, 4 fell by 3 to 5% in energy and no other by over 1%. In 30, grains 1.7 times as thick changed the energy by 1.3% on average (at most 6.5%), and the excess volume by 0.03 Å (10% of its mean). Relaxing 13 again, with no symmetry and the program's own tolerances and test for saddles, left 12 within 0.5%, while one grain of the other transformed. On six, VASP's r²SCAN was within 3% of our DFT code's in the work of separation, and in the energy within 4%, or 0.003 J/m² for a twin of 0.02.", "geometry": {"relation": "The upper grain is the lower one turned by 180° about the boundary's normal.", "disorientation_deg": 18.9, "lower_grain's_directions": {"x": "[001]", "y": "[1-60]"}, "r²SCAN_lattice_constants_A": [3.169, 3.169, 3.169], "in_series": ["symmetric tilt about [001], at 18.9° (the tilt angle, which is 0° on (100))"]}, "boundary_energy_J_m2": {"r²SCAN": 2.403, "PBEsol": 2.293, "RPBE": 2.142}, "work_of_separation_J_m2": {"r²SCAN": 6.07, "PBEsol": 6.21, "RPBE": 5.26}, "agreement": "The methods agree on the sign of the boundary's energy, and span 11% of r²SCAN's value. The methods agree on the sign of the work of separation, and span 16% of r²SCAN's value.", "r²SCAN_plain_faces": {"about": "r²SCAN relaxed the perfect crystal's slab, 14 Å thick or more and in its smallest repeat, at the flat cut on this plane that the potential found weakest. Where the grains' planes differ, it's the mean of their two slabs. The work to those faces is the work of that cleaving less the boundary's energy.", "work_of_cleaving_the_perfect_crystal_J_m2": 8.56, "work_of_separation_to_those_faces_J_m2": 6.16}, "r²SCAN_form": {"about": "A bond joins atoms within 3.83 Å. An atom is disturbed if its nearest shells, of twelve or more atoms, lie, as a root mean square, over a tenth of the shortest bond from their places in either grain. A hole's radius is the distance from its middle to the nearest nucleus. Counts are for one boundary.", "excess_volume_A3_per_A2": 0.24, "repeat_in_coincidence_cells": 1, "repeat's_area_A2": 61.1, "the_boundary's_plane_is": "a mirror", "disturbed_atoms_per_nm2": 21.3, "net_bonds_missing_per_nm2": 9.8, "bonds_cut_in_separation_per_nm2": 55.7, "shortest_distances_A": {"bicrystal": {"W–W": 2.56}, "bulk": {"W–W": 2.74}}, "roomiest_hole's_radius_A": {"bicrystal": 2.37, "bulk": 1.77}}, "r²SCAN_sites": {"about": "The 12 most disturbed of the boundary's unlike sites, and then the bulk's.", "columns": ["element", "height_over_the_boundary_A", "in_each_repeat", "bonds", "shortest_bond_A", "mean_bond_A", "voronoi_volume_A3", "bader_charge_e"], "rows": [["W", 0.0, 1, 15, 2.92, 3.12, 19.5, 0.13], ["W", 0.0, 1, 15, 2.92, 3.16, 20.1, 0.09], ["W", 1.28, 2, 12, 2.56, 2.86, 16.1, -0.02], ["W", 1.29, 2, 12, 2.58, 2.89, 16.7, -0.02], ["W", 0.0, 1, 13, 2.67, 2.87, 15.4, -0.02], ["W", 0.0, 1, 13, 2.66, 2.84, 15.0, -0.03], ["W", 2.27, 2, 13, 2.6, 2.93, 16.5, -0.07], ["W", 2.28, 2, 13, 2.64, 2.95, 17.1, -0.07], ["W", 0.0, 1, 14, 2.73, 2.95, 16.3, 0.0], ["W", 1.67, 2, 14, 2.73, 2.99, 17.1, 0.01], ["W", 1.56, 2, 14, 2.66, 2.91, 15.6, 0.0], ["W", 1.63, 2, 14, 2.67, 2.96, 16.5, 0.01], ["W", "bulk", null, 14, 2.74, 2.93, 15.9, 0.0]]}, "r²SCAN_other_forms": [{"repeat_in_coincidence_cells": 1, "boundary_energy_J_m2": 2.413, "excess_volume_A3_per_A2": 0.24}, {"repeat_in_coincidence_cells": 2, "boundary_energy_J_m2": 2.542, "excess_volume_A3_per_A2": 0.27}], "r²SCAN_structure": {"about": "The relaxed bicrystal, in Cartesian Å. One boundary lies at z = 15.87, and the other at about 0.", "cell": [[3.169, 0.0, 0.0], [0.0, 19.276, 0.0], [0.0, 0.0, 31.734]], "atoms": ["W 0.00 1.98 0.00", "W 1.58 9.92 0.00", "W 0.00 18.11 0.00", "W 1.58 6.70 0.00", "W 0.00 14.84 0.00", "W 1.58 3.76 1.28", "W 0.00 11.75 1.29", "W 1.58 0.53 1.56", "W 0.00 8.53 1.63", "W 1.58 16.64 1.67", "W 0.00 5.57 2.27", "W 1.58 13.62 2.28", "W 0.00 2.35 2.96", "W 1.58 10.40 3.01", "W 0.00 18.44 3.21", "W 1.58 7.32 3.53", "W 0.00 15.38 3.57", "W 1.58 4.21 4.20", "W 0.00 12.27 4.24", "W 1.58 1.02 4.63", "W 0.00 9.12 4.81", "W 1.58 17.16 4.97", "W 0.00 6.02 5.40", "W 1.58 14.07 5.46", "W 0.00 2.88 5.97", "W 1.58 10.95 6.08", "W 0.00 18.99 6.37", "W 1.58 7.82 6.67", "W 0.00 15.87 6.78", "W 1.58 4.70 7.26", "W 0.00 12.76 7.34", "W 1.58 1.57 7.74", "W 0.00 9.64 7.93", "W 1.58 17.71 8.13", "W 0.00 6.51 8.52", "W 1.58 14.57 8.60", "W 0.00 3.40 9.09", "W 1.58 11.45 9.20", "W 0.00 0.28 9.50", "W 1.58 8.33 9.78", "W 0.00 16.40 9.89", "W 1.58 5.20 10.41", "W 0.00 13.26 10.47", "W 1.58 2.11 10.90", "W 0.00 10.15 11.06", "W 1.58 18.26 11.24", "W 0.00 7.01 11.62", "W 1.58 15.07 11.67", "W 0.00 3.90 12.29", "W 1.58 11.96 12.34", "W 0.00 0.84 12.66", "W 1.58 8.88 12.85", "W 0.00 16.92 12.91", "W 1.58 5.66 13.59", "W 0.00 13.70 13.59", "W 1.58 2.64 14.20", "W 0.00 10.75 14.24", "W 1.58 18.75 14.31", "W 0.00 7.52 14.58", "W 1.58 15.51 14.59", "W 0.00 17.29 15.87", "W 1.58 9.35 15.87", "W 0.00 1.16 15.87", "W 1.58 12.57 15.87", "W 0.00 4.43 15.87", "W 1.58 15.51 17.15", "W 0.00 7.52 17.16", "W 1.58 18.75 17.43", "W 0.00 10.75 17.50", "W 1.58 2.64 17.53", "W 0.00 13.70 18.14", "W 1.58 5.66 18.15", "W 0.00 16.92 18.83", "W 1.58 8.88 18.88", "W 0.00 0.84 19.07", "W 1.58 11.96 19.39", "W 0.00 3.90 19.44", "W 1.58 15.07 20.06", "W 0.00 7.01 20.11", "W 1.58 18.26 20.50", "W 0.00 10.15 20.68", "W 1.58 2.11 20.84", "W 0.00 13.26 21.26", "W 1.58 5.20 21.32", "W 0.00 16.40 21.84", "W 1.58 8.33 21.95", "W 0.00 0.28 22.23", "W 1.58 11.45 22.54", "W 0.00 3.40 22.65", "W 1.58 14.57 23.13", "W 0.00 6.51 23.21", "W 1.58 17.71 23.60", "W 0.00 9.64 23.80", "W 1.58 1.57 24.00", "W 0.00 12.76 24.39", "W 1.58 4.70 24.47", "W 0.00 15.87 24.95", "W 1.58 7.82 25.07", "W 0.00 18.99 25.37", "W 1.58 10.95 25.65", "W 0.00 2.88 25.76", "W 1.58 14.07 26.28", "W 0.00 6.02 26.34", "W 1.58 17.16 26.76", "W 0.00 9.12 26.92", "W 1.58 1.02 27.10", "W 0.00 12.27 27.49", "W 1.58 4.21 27.54", "W 0.00 15.38 28.16", "W 1.58 7.32 28.21", "W 0.00 18.44 28.53", "W 1.58 10.40 28.72", "W 0.00 2.35 28.78", "W 1.58 13.62 29.45", "W 0.00 5.57 29.46", "W 1.58 16.64 30.07", "W 0.00 8.53 30.10", "W 1.58 0.53 30.17", "W 0.00 11.75 30.44", "W 1.58 3.76 30.45"]}, "run_times": ["search for the boundary's low forms, on the learned potential NEP89 (in LAMMPS) and the learned potential PET-MAD, 2 runs: 466 to 525 s each on 16 vCPUs (AMD EPYC, Intel Xeon).", "r²SCAN relaxation of the bulk, in our DFT code (1 atoms): 18 s on 16 vCPUs (AMD EPYC).", "r²SCAN relaxation of one form of the boundary, with single points of it and of the perfect crystal, in our DFT code, 3 runs (120 to 124 atoms): 480 to 1,405 s each on 16 vCPUs (AMD EPYC, AMD EPYC 9755).", "r²SCAN relaxation of one form of the boundary, with single points of it and of the perfect crystal, in our DFT code (242 atoms): 1,768 s on 32 vCPUs (AMD EPYC 9755).", "r²SCAN single points of the bicrystal and the perfect crystal, in our DFT code, 2 runs (120 to 124 atoms): 1,072 to 1,398 s each on 32 vCPUs (AMD EPYC, AMD EPYC 9755).", "search for the weakest cut, on the learned potential PET-MAD (120 atoms): 128 s on 16 vCPUs (AMD EPYC).", "r²SCAN relaxation and single point of the cleaved cell, in our DFT code, 2 runs (120 atoms): 2,864 to 3,981 s each on 32 vCPUs (AMD EPYC 9755, Intel Xeon).", "PBEsol relaxation of the bulk, in our DFT code (1 atoms): 13 s on 16 vCPUs (AMD EPYC).", "PBEsol single points of the bicrystal and the perfect crystal, in our DFT code (61 atoms): 2,425 s on 16 vCPUs (AMD EPYC 9755).", "PBEsol single point of the cleaved cell, in our DFT code (120 atoms): 823 s on 32 vCPUs (AMD EPYC 9755).", "RPBE relaxation of the bulk, in our DFT code (1 atoms): 14 s on 16 vCPUs (AMD EPYC).", "RPBE single points of the bicrystal and the perfect crystal, in our DFT code (120 atoms): 1,114 s on 16 vCPUs (AMD EPYC 9755).", "RPBE single point of the cleaved cell, in our DFT code (120 atoms): 451 s on 32 vCPUs (AMD EPYC).", "r²SCAN single points of the bicrystal and the perfect crystal, in our DFT code, in which at least one calculation stopped for want of memory: 6,964 s on 32 vCPUs (AMD EPYC 9755).", "r²SCAN single points of the bicrystal and the perfect crystal, in our DFT code (242 atoms): 208 s on one H100.", "search for the perfect crystal's weakest flat cut, on the learned potential PET-MAD (54 atoms): 38 s on 8 vCPUs (AMD EPYC).", "r²SCAN relaxation and single point of the cleaved cell, in our DFT code (54 atoms): 1,262 s on 16 vCPUs (Intel Xeon)."]}